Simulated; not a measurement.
{"formula": "AgCd2GaS4", "space_group": "Pmn2_1", "property": "a calculation that gave no result", "of": {"calculation": "a search for hops in a learned potential", "settings": {"ion": "Ag", "by": "interstitial"}}, "method": {"name": "a search for hops in a learned potential, for the crystal as relaxed in r²SCAN", "program": "UPET 0.3.1, and the DFT code"}, "notes": ["The remaining notes are on the crystal's structure and ground state.", "r²SCAN puts Cu's and Ag's filled d levels too high, so such a compound's gap is typically 0.6 to 1.1 eV too narrow, and can close."], "structure": {"cell": {"a": 8.178, "b": 6.926, "c": 6.631}, "sites": [["Ag", "2a", 0, 0.1596, 0], ["Cd", "4b", 0.2472, 0.3239, 0.496], ["Ga", "2a", 0, 0.8228, 0.4998], ["S", "2a", 0, 0.1338, 0.6146], ["S", "2a", 0, 0.8201, 0.1557], ["S", "4b", 0.2324, 0.6749, 0.6125]], "relaxed_in": "r²SCAN", "starting_structure": "a measured one from the Crystallography Open Database"}, "ground_state": {"method": "r²SCAN", "program": "dft", "energy_above_hull_meV_per_atom": 0, "magnetic_order": "none"}, "notes_on_the_results": {"notes": ["No barrier is given for interstitial Ag in all three directions, since the search in the learned potential failed to reach the saddle of a hop that may decide the barrier, and a second search, in PET-OMat, gave no sound path either. So DFT had no sound path to calculate. The search ran in the learned potential PET-MAD, in a supercell of 64 atoms that repeats every 12.6 Å, with the crystal's lattice held. The interstitial and its saddles were then relaxed again in a cell of 256 atoms (19.2 Å), whose energies are given. The potential has no notion of charge. The interstitial can rest in several forms. Form A is at (0.00, 0.48, 0.81), with 5 S at 2.67 to 3.13 Å and 4 Cd at 2.95 to 3.20 Å. Form B, which is 0.03 eV lower, is a pair of Ag atoms 2.74 Å apart that share one Ag site. Form C, which is 0.06 eV higher, is at (0.24, 0.00, 0.29), with 4 S at 2.62 to 3.00 Å and 2 Ga at 2.86 to 3.20 Å. Form D, which is 0.13 eV higher, is at (0.00, 0.42, 0.12), with 3 S at 2.44 to 2.71 Å and 4 Cd at 3.04 to 3.43 Å. Energies are counted from the interstitial's lowest form. The interstitial's lowest hops are one from form B to form C, in which 2 atoms move together, by 1.47 and 1.24 Å, with its saddle at 0.11 eV; one from form B to form B, in which the interstitial only turns in place, 2 atoms moving by 1.80 and 1.80 Å, at 0.18 eV; one from form B to form C, in which 2 atoms move together, by 1.95 and 1.51 Å, at 0.18 eV; one from form B to form C, in which 2 atoms move together, by 2.56 and 1.24 Å, at 0.18 eV; one from form C to form C, in which 2 atoms move together, by 2.77 and 2.77 Å, at 0.19 eV in the smaller cell. A saddle that is given only for the smaller cell couldn't be followed into the larger. Of 40 candidate hops, 30 were followed to a saddle, and 12 of those proved to be several hops in a row. As the potential relaxes them, without DFT, the hops that it followed to a saddle cross the crystal in all three directions at 0.51 eV, which is at best an upper limit. That figure doesn't count as a value. Halfway along, and roughly relaxed by the potential in the smaller cell, 2 hops whose saddles weren't reached lie at 0.30 eV and 0.34 eV. The search broke down there, so that is no result. Their bands had their highest images at 9.76 eV and 1.90 eV when given up, which is no result either. The search was then repeated with PET-OMat as the potential. As the potential relaxes them, without DFT, the hops that it followed to a saddle cross the crystal in all three directions at 0.57 eV, which is at best an upper limit. That figure doesn't count as a value. Halfway along, and roughly relaxed by the potential in the smaller cell, one hop whose saddle wasn't reached lies at 0.55 eV. The search broke down there, so that is no result. Its band had its highest image at 1.42 eV when given up, which is no result either. Every barrier, place, length and energy here, but the perfect crystal's, comes from structures that the learned potential relaxed and DFT didn't. Fixed settings of the search for hops, unless a run says otherwise: BFGS relaxes the defect's forms to 0.015 eV/Å or for 150 steps, whichever comes first. A band starts with 5 to 9 images between its ends, and has springs of 1 eV/Å² and the improved tangent. FIRE moves it to 0.3 eV/Å or for 25 steps, and then, with its top image climbing and looser limits for the others, to 0.04 eV/Å or for 80 steps. A band that passes a resting place is split there. A top image that hasn't settled is then moved on its own, by BFGS. A hop is given up if its ends relax to other places, if over 0.12 eV/Å is left on its top image, or if an atom jumps over 2.2 Å between images. In a larger cell BFGS relaxes each form and saddle to 0.01 eV/Å or for 110 steps, with a saddle kept from moving along its band. Any band still running 120 minutes into the search is stopped, and so is any relaxation at 180 minutes. In the supercell the potential has 0.18 eV for the saddle that limits its own easiest path, and on the same structures, with no atom moved, a second potential, PET-OMat, has 0.19 eV."]}, "run_times": {"this_calculation": ["The learned potential PET-MAD, relaxations and nudged elastic bands for an interstitial's hops (65 atoms, at least 30 paths, minima and saddles relaxed again with 257 atoms): 45 min on 16 vCPUs (Intel Xeon).", "The learned potential PET-OMat, relaxations and nudged elastic bands for an interstitial's hops (65 atoms, at least 33 paths, minima and saddles relaxed again with 257 atoms): 30 min on 16 vCPUs (AMD EPYC).", "Together these used 20 vCPU-hours."]}}